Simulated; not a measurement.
{"formula": "Rb3LaU2S6", "space_group": "C2/m", "property": "a calculation that gave no result", "of": {"calculation": "an absorption spectrum", "settings": {"gap": "HSE06", "wavelength": 589, "thickness": 500}}, "method": {"name": "an absorption spectrum, for the crystal as relaxed in r²SCAN+rVV10", "program": "dft"}, "notes": ["The remaining notes are on the crystal's structure and ground state.", "A partly filled 5f shell has several states in r²SCAN, and a calculation can end in one that is up to 0.1 eV per atom above the lowest, with another gap and another ranking of the magnetic orders.", "The ground state's moments on uranium are the spins alone, without the orbital moments that spin–orbit coupling brings. The real moments on uranium, and their order, may be quite different, or they may vanish.", "r²SCAN+rVV10 can choose the wrong magnetic order, or give one to a crystal that really has none."], "caution": "The crystal's structure or ground state is in some doubt; see the notes after the results.", "structure": {"cell": {"a": 7.286, "b": 12.64, "c": 7.991, "beta": 107.79}, "sites": [["Rb", "2a", 0, 0, 0], ["Rb", "4g", 0, 0.335, 0], ["La", "2d", 0, 0.5, 0.5], ["U", "4h", 0, 0.1668, 0.5], ["S", "4i", 0.2251, 0, 0.698], ["S", "8j", 0.2365, 0.3298, 0.6994]], "relaxed_in": "r²SCAN+rVV10", "starting_structure": "a calculated one from the Alexandria database"}, "ground_state": {"method": "r²SCAN+rVV10", "program": "dft", "energy_above_hull_meV_per_atom": 0, "magnetic_order": "ferromagnetic"}, "notes_on_the_results": {"notes": ["It stopped with an error.", "The remaining notes are on the crystal's structure and ground state.", "In r²SCAN+rVV10, a gap as narrow as this crystal's is often half the real one, or less."]}, "run_times": {"this_calculation": ["r²SCAN+rVV10 single point with independent-particle optics, with its SCF unconverged (12 atoms, 384 k-points, 1 k-point for the optics, 52 empty bands, spin-polarised): 9.9 min on 16 vCPUs (Intel Xeon).", "r²SCAN+rVV10 single point with independent-particle optics, stopped by an error, 2 runs (12 atoms, 384 k-points, 98 empty bands, spin-polarised): 12 to 15 min each on 16 vCPUs (Intel Xeon).", "r²SCAN+rVV10 single point with independent-particle optics, stopped by an error (12 atoms, 384 k-points, 98 empty bands, spin-polarised): 10 min on 32 vCPUs (Intel Xeon).", "r²SCAN+rVV10 single point with independent-particle optics (12 atoms, 384 k-points, 1 k-point for the optics, 52 empty bands, spin-polarised): 9.2 min on 32 vCPUs (Intel Xeon).", "Together these used 20 vCPU-hours."]}}